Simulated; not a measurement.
{"formula": "Ta4Nb2Zn3C3", "space_group": "C2/c", "property": "relaxed structure and formation energy", "method": {"name": "r²SCAN", "program": "dft", "known_error": "On alloys and other crystals with few anions or none in our tests, it missed measured formation enthalpies by 0.05 eV per atom and volumes by 1.5% on average. Its competing phases and elements may have used any of our builds. Put on one zero, their energies agreed within 0.13 meV per atom in nine of ten, but about one magnetic run in fifty ended in another state."}, "notes": ["A learned potential took the relaxation's first steps, and DFT finished it. No distortion of lower symmetry was looked for, except any that an order of spins or orbitals brings, so the crystal may be unstable against one.", "The values with spin–orbit coupling rest on a further run, with no atom moved. All the others leave it out.", "The hull is built from a list of measured and predicted phases of these elements, in the same method. Most of those were relaxed by a learned potential and then loosely by DFT, which in a few left the potential's cell as it was.", "In our tests the cohesive energies of 22 transition metals missed by 0.4 eV per atom on average, and a compound carries its elements' errors in proportion.", "The states at the Fermi level are averaged over about 0.1 eV.", "A label such as Ta1 counts that element's sites, in the structure's order.", "Our list of phases has no other structure of this formula, so none was compared."], "values": {"formation_energy_eV_per_atom": -0.447, "energy_above_hull_meV_per_atom": 90, "cohesive_energy_eV_per_atom": 6.44, "band_gap_eV": 0.0, "states_at_fermi_level_per_eV_per_atom": 0.25, "unenhanced_sommerfeld_coefficient_mJ_per_K2_per_mol_of_atoms": 0.58, "density_g_per_cm3": 11.02, "volume_Å3_per_atom": 14.33, "magnetic_order": "none", "formation_energy_with_spin_orbit_eV_per_atom": -0.451, "band_gap_with_spin_orbit_eV": 0.0, "states_at_fermi_level_with_spin_orbit_per_eV_per_atom": 0.23, "dimensions_of_bonding": 3, "is_polar": false, "nearest_neighbours_Å": {"Ta–C": 2.15, "Nb–C": 2.2, "Ta–Zn": 2.8}, "neighbours": {"Ta1 and Ta2": "3 C at 2.15 to 2.17 Å, 3 Zn at 2.80 to 2.81 Å, 5 Ta at 2.99 to 3.13 Å and 4 Nb at 3.04 to 3.13 Å", "Nb": "3 C (2 at 2.20 and 1 at 2.21 Å), 3 Zn at 2.93 Å, 8 Ta at 3.04 to 3.13 Å and 1 Nb at 3.09 Å", "Zn1 and Zn2": "4 Ta at 2.80 to 2.81 Å, 2 Nb at 2.93 Å and 4 Zn at 2.96 Å", "C1 and C2": "4 Ta at 2.15 to 2.17 Å and 2 Nb at 2.20 to 2.21 Å [CTa₄Nb₂ octahedron]"}, "lowest_mixture_of_other_formulas": [{"formula": "Ta4C3", "space_group": "R-3m", "share_of_atoms": 0.292, "formation_energy_eV_per_atom": -0.715, "structure_is_from": "our own calculations"}, {"formula": "Nb3Zn3C", "space_group": "Fd-3m", "share_of_atoms": 0.292, "formation_energy_eV_per_atom": -0.413, "structure_is_from": "Alexandria"}, {"formula": "Ta2C", "space_group": "P-3m1", "share_of_atoms": 0.25, "formation_energy_eV_per_atom": -0.698, "structure_is_from": "the Materials Project"}, {"formula": "NbZn3", "space_group": "Pm-3m", "share_of_atoms": 0.167, "formation_energy_eV_per_atom": -0.203, "structure_is_from": "the Materials Project"}], "energy_above_that_mixture_meV_per_atom": 90}, "structure": {"cell": {"a": 9.342, "b": 5.392, "c": 14.005, "beta": 102.82}, "sites": [["Ta", "8f", 0.1121, 0.0859, 0.0873], ["Ta", "8f", 0.2222, 0.0823, 0.4127], ["Nb", "8f", 0.0514, 0.4175, 0.9072], ["Zn", "4e", 0, 0.9525, 0.25], ["Zn", "8f", 0.1849, 0.3987, 0.2506], ["C", "4c", 0.25, 0.25, 0], ["C", "8f", 0.0836, 0.2496, 0.5]], "relaxed_in": "r²SCAN", "before_relaxation": {"source": "a calculated one from the Open Quantum Materials Database", "space_group": "C2/c", "cell": {"a": 9.396, "b": 5.425, "c": 14.087, "beta": 102.82}, "sites": [["Ta", "8f", 0.1123, 0.0854, 0.0872], ["Ta", "8f", 0.222, 0.0822, 0.4128], ["Nb", "8f", 0.0519, 0.4176, 0.9086], ["Zn", "4e", 0, 0.9439, 0.25], ["Zn", "8f", 0.1806, 0.4032, 0.2506], ["C", "4c", 0.25, 0.25, 0], ["C", "8f", 0.0839, 0.2487, 0.5]]}}, "notes_on_the_results": {"notes": ["Through its 3 C, each Ta shares edges with 2 Ta and 1 Nb, and corners with 5 Ta (Ta–C–Ta 92 to 180°) and 4 Nb. Through its 3 C, Nb shares edges with 2 Ta and 1 Nb, and corners with 8 Ta and 1 Nb (Nb–C–Nb 180°). That count leaves out Zn.", "The formation energy is relative to bcc Ta, bcc Nb, hcp Zn and graphite.", "No lower state came from starting with parallel or opposed spins."]}, "run_times": {"relaxation_and_ground_state": ["The learned potential PET-MAD, first guess at the structure, which DFT may not use (24 atoms): 11 s on 4 vCPUs (AMD EPYC).", "r²SCAN single point, 12 runs: from 5 s (24 atoms, 120 k-points, light settings) to 27 s (24 atoms, 98 k-points, spin-polarised, light settings) on 16 vCPUs, summing to 3.9 min.", "r²SCAN relaxation (24 atoms, 120 k-points, 6 steps): 17 s on 16 vCPUs (AMD EPYC).", "r²SCAN single point with band energies (24 atoms, 144 k-points, bands at 164 k-points): 62 s on 16 vCPUs (Intel Xeon).", "r²SCAN single point with density of states (24 atoms, 54 k-points, 432-point k-mesh for the density of states): 12 s on 16 vCPUs (AMD EPYC).", "r²SCAN+SOC single point with density of states (24 atoms, 54 k-points, 432-point k-mesh for the density of states): 2.5 min on 16 vCPUs (Intel Xeon).", "Together these used 2.1 vCPU-hours."]}}